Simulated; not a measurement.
{"formula": "LaRu4P12", "space_group": "Im-3", "property": "the elastic constants, and the bulk, shear and Young's moduli, in a hybrid", "method": {"name": "small strains in a hybrid, starting from the crystal as relaxed in r²SCAN0", "program": "dft", "run_in": "r²SCAN0", "in_general": "The crystal is strained slightly along each independent direction, in the hybrid that relaxed it and its own magnetic order. Each cell's atoms are relaxed on a coarse k-mesh, and r²SCAN's change of stress on a fine one corrects for that, except in a magnetic or correlated insulator, or where a strain nearly closes r²SCAN's gap. The moduli are Hill's means at 0 K. The DFT code relaxes the crystal and each strained cell's atoms, and gives the stresses. Our own scripts combine them and fit the constants.", "caveats": ["Those differ slightly, which adds to the error of any difference between the runs, and can by itself fail a check."]}, "caution": "Some of these results are doubtful; see the notes after them.", "values": {"bulk_modulus_in_GPa": 191, "shear_modulus_in_GPa": 120, "Young's_modulus_in_GPa": 297}, "structure": {"cell": {"a": 8.023}, "sites": [["La", "2a", 0, 0, 0], ["Ru", "8c", 0.25, 0.25, 0.25], ["P", "24g", 0, 0.1437, 0.3592]], "relaxed_in": "r²SCAN0", "starting_structure": "a calculated one from the Materials Project"}, "notes_on_the_results": {"notes": ["The DFT code strained the relaxed crystal in r²SCAN0. Its largest moment is 0.02 μB. Its stresses are corrected for a coarse k-mesh by runs of r²SCAN. r²SCAN has next to no gap there, so a second coarse mesh checks that correction. With unscreened exchange a metal's shear constants may be further off.", "Elastic constants in GPa (atoms relaxed under strains of about 2%): C₁₁ = 341, C₁₂ = 116, C₄₄ = 125.", "A polycrystal, by Hill's mean: bulk modulus 191 GPa, shear modulus 120 GPa, Young's modulus 297 GPa, Poisson's ratio 0.24.", "With 64 k-points on the coarse mesh in place of 32, the bulk and shear moduli are 191 and 119 GPa, and single strains' stiffnesses move by up to 4%.", "Held at r²SCAN0's lattice and not its own, and with its atoms relaxed, r²SCAN gives a bulk modulus of 193 GPa and a shear modulus of 115 GPa."], "on_the_method": {"caveats": ["The DFT code strained the relaxed crystal in r²SCAN0. Its largest moment is 0.02 μB. Its stresses are corrected for a coarse k-mesh by runs of r²SCAN.", "r²SCAN has next to no gap there, so a second coarse mesh checks that correction. With unscreened exchange a metal's shear constants may be further off.", "With 64 k-points on the coarse mesh in place of 32, the bulk and shear moduli are 191 and 119 GPa, and single strains' stiffnesses move by up to 4%."]}}, "run_times": {"this_calculation": ["r²SCAN relaxation in a fixed cell for the elastic constants, 3 runs (17 atoms, 9×9×9 k-mesh, spin-polarised): from 42 s (3 steps) to 4.9 min (5 steps) on 16 vCPUs (AMD EPYC), summing to 8.3 min.", "r²SCAN0 relaxation in a fixed cell for the elastic constants, 3 runs (17 atoms, 32 k-points, spin-polarised): from 2.7 min (3 steps) to 7.2 min (5 steps) on 16 vCPUs (AMD EPYC), summing to 17 min.", "r²SCAN single point for the elastic constants, 5 runs (17 atoms): from 6 s (32 k-points) to 9 s (4×4×4 k-mesh) on 4 vCPUs (AMD EPYC), summing to 38 s.", "r²SCAN single point for the elastic constants, 3 runs (17 atoms, 9×9×9 k-mesh): from 16 s (spin-polarised) to 25 s on 16 vCPUs (AMD EPYC), summing to 58 s.", "r²SCAN0 single point for the elastic constants, 2 runs (17 atoms, 4×4×4 k-mesh): 1.8 to 2.0 min each on 16 vCPUs (AMD EPYC).", "Together these used 8.0 vCPU-hours."]}}